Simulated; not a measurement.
{"formula": "Cu2ZnGeSe4", "space_group": "I-4", "property": "each d shell's own U and V, and the gap and moments with them", "method": {"name": "linear response for U and V in r²SCAN, starting from the crystal as relaxed in r²SCAN", "program": "dft", "settings": {"element": "Cu"}, "run_in": "r²SCAN+U+V", "as_run": ["Linear response in the DFT code, in r²SCAN, gives this crystal no U. Cu has a full d shell, with every orbital at least 97% filled, and a full shell barely responds to a shift of its levels, so that a U from it would mean nothing."], "in_general": "U, the repulsion within a d shell, and V, that with the ligands' p shells, come from their occupations' response to shifted levels, self-consistently in r²SCAN, on the ground state's structure and magnetic order. A U belongs to its functional and orbitals, here the 2+ ions'. Gaps missed measured ones by 0.4 eV on average in chlorides, bromides and chalcogenides, and 1 in oxides. MnF₂'s is over 3 eV too narrow. The DFT code calculates the states, their responses and each U and V. Our own scripts take means, gaps and orbitals' shares from its outputs, and the middle of any V that it gives only as a range."}, "values": {"mean_U_by_linear_response_in_r²SCAN_in_eV": null, "mean_V_to_the_ligands_by_linear_response_in_r²SCAN_in_eV": null, "band_gap_by_r²SCAN+U+V_in_eV": null, "band_gap_by_r²SCAN+U_with_its_own_U_and_no_V_in_eV": null, "largest_moment_of_an_atom_by_r²SCAN+U+V_in_μB": null}, "structure": {"cell": {"a": 5.599, "c": 11.109}, "sites": [["Cu", "2a", 0, 0, 0], ["Cu", "2c", 0, 0.5, 0.25], ["Zn", "2b", 0, 0, 0.5], ["Ge", "2d", 0, 0.5, 0.75], ["Se", "8g", 0.2462, 0.2452, 0.1256]], "relaxed_in": "r²SCAN", "starting_structure": "a calculated one from the Open Quantum Materials Database"}, "notes_on_the_results": {"notes": ["Linear response in the DFT code, in r²SCAN, gives this crystal no U. Cu has a full d shell, with every orbital at least 97% filled, and a full shell barely responds to a shift of its levels, so that a U from it would mean nothing."]}, "run_times": {"this_calculation": ["r²SCAN+U+V ground state (8 atoms, 2×2×2 k-mesh): 5 s on 16 vCPUs (Intel Xeon)."]}}